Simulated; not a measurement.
{"formula": "In4Sb3Se", "space_group": "I-42m", "property": "optical response and colour of a metal", "method": {"name": "r²SCAN+rVV10", "program": "dft", "known_error": "In our tests on 21 metals, its reflectance near 633 nm missed the measured one by 4 percentage points in the median, but by 19 to 28 in copper, TiN and AuAl₂, and in an earlier test by 38 in VN."}, "notes": ["The spectrum is that of independent particles, without local fields or spin–orbit coupling. The free electrons' damping isn't calculated, but taken as 0.1 eV. The transitions between bands are smeared by 0.1 eV, and their lifetimes, which would smooth peaks and dips, are left out.", "A reflectance is a flat surface's at normal incidence, and the colour is that of its mirror reflection in daylight. They and ε are means over polarisations. The film is free-standing and has that mean ε, and the sunlight is AM1.5G. The sphere is far smaller than the wavelength, and a value for a range is a mean over photon energy.", "The lowest plasmon is taken as the first energy at which ε₁ rises through zero with an ε₂ under 2, or under 5 if that zero is sharp. The strongest peak of energy loss can lie far higher."], "values": {"unscreened_plasma_energy_of_free_electrons_eV": 2.89, "least_unscreened_plasma_energy_over_polarisations_eV": 2.34, "polarisation_of_plasmon_and_onset": "across c", "lowest_plasmon_eV": 1.1, "interband_onset_eV": null, "width_of_clear_window_above_plasmon_eV": 0.0, "reflectance_percent": {"450 nm": 41, "550 nm": 38, "633 nm": 33, "650 nm": 32}, "permittivity_at_633_nm": {"ε1": 13, "ε2": 3.3}, "interband_ε2": {"0.5 eV": 9.6, "0.75 eV": 9.8, "1 eV": 2.7, "1.25 eV": 0.93, "1.5 eV": 0.56, "2 eV": 3.7, "3 eV": 12, "5 eV": 9.6}, "colour_CIELAB": {"L*": 67, "a*": -2, "b*": -4, "C*": 4}, "sunlight_absorbed_by_an_opaque_piece_percent": 65, "daylight_through_a_10_nm_film_percent": 41, "width_of_hyperbolic_range_eV": 0.0, "absorption_of_a_small_sphere_in_water_um2_per_um3": {"400 to 700 nm": 7.4, "700 to 1350 nm": 7.8}, "mean_interband_ε2_from_800_to_2500_nm": 4.4}, "structure": {"cell": {"a": 6.535, "c": 12.913}, "sites": [["In", "8i", 0.2453, 0.2453, 0.3772], ["Sb", "2a", 0, 0, 0], ["Sb", "4d", 0, 0.5, 0.25], ["Se", "2b", 0, 0, 0.5]], "relaxed_in": "r²SCAN+rVV10", "starting_structure": "a calculated one from the Alexandria database"}, "ground_state": {"method": "r²SCAN+rVV10", "program": "dft", "energy_above_hull_meV_per_atom": 103, "magnetic_order": "none"}, "notes_on_the_results": {"notes": ["The free electrons' plasma energy is 2.89 eV (3.1 across c and 2.3 along c). The plasmon is given for light polarised across c, where the crystal conducts best. With the transitions between bands, the lowest plasmon lies at 1.10 eV, where that polarisation's ε₁ rises through zero and ε₂, with the free electrons' part, is 2.2. With such a loss a zero counts only if its width is under a fifth of its energy, and this one's width is 0.19 eV, which depends on the assumed damping. By axis, the lowest plasmons are: 1.10 eV across c and none under 8 eV (a zero at 1.13 eV is too damped) along c.", "Up to 8 eV, the mean ε₂ of the transitions between bands has a local peak of 17 at 3.8 eV. For light polarised across c, the ε₂ of the transitions between bands is already over 1 at 0.3 eV, the lowest energy that is looked at, so no onset is given. But it falls under 1 higher up. Counting only energies below 5 eV, it stays there longest from 1.21 eV, and that stretch ends at 1.73 eV. It is over 1 at the plasmon, so no clear window, in which it would stay under 1, opens there.", "Between 0.5 and 5 eV, a small sphere of it in water absorbs with its most prominent peak at 1.01 eV, where its cross-section for each volume is 29 μm² per μm³ and ε is −2.4 + 3.2i for the polarisation that absorbs most. By 5 eV that cross-section has risen further, to 56. The sphere's plasmon needs ε₁ near −3.5 and a small ε₂.", "From 3.80 eV to 4.08 eV, ε₁ is negative for one polarisation and positive for another. But to count as hyperbolic it has to be larger in size than ε₂ in both, and no such range is 0.05 eV wide. Within that stretch it comes nearest at 3.88 eV, where ε is 1.6 + 16i across c and −1.6 + 16i along c."]}, "run_times": {"this_property": ["r²SCAN+rVV10 single point with independent-particle optics (8 atoms, 245 k-points, 74 empty bands): 27 min on 4 vCPUs (AMD EPYC)."]}}